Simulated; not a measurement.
{"formula": "CaP2O6", "space_group": "P2_1/c", "property": "electric field gradients and quadrupole couplings", "method": {"name": "r²SCAN", "program": "dft", "known_error": "In our tests on 74 crystals, 83 quadrupole couplings of various elements lay typically 10% from the measured ones, and within 25% four times in five, though small ones can be far off."}, "notes": ["The gradients are for atoms at rest. Vzz is the tensor's principal value of largest size. A coupling is the size of eQVzz/h, for the isotope's tabulated quadrupole moment Q (Stone, IAEA, INDC(NDS)-0833, 2021). A site's number counts its element's sites in the structure's order.", "The remaining notes are on the crystal's structure and ground state.", "The gap in r²SCAN is typically 20 to 30% too narrow, by our tests."], "structure": {"cell": {"a": 7.002, "b": 7.732, "c": 16.988, "beta": 90.39}, "sites": [["Ca", "4e", 0.0174, 0.1348, 0.3282], ["Ca", "4e", 0.4759, 0.6132, 0.1035], ["P", "4e", 0.1403, 0.1996, 0.537], ["P", "4e", 0.2187, 0.0085, 0.145], ["P", "4e", 0.2673, 0.7138, 0.9115], ["P", "4e", 0.3717, 0.5004, 0.3051], ["O", "4e", 0.0579, 0.0658, 0.1952], ["O", "4e", 0.0819, 0.7417, 0.9626], ["O", "4e", 0.1797, 0.0548, 0.5931], ["O", "4e", 0.1948, 0.1782, 0.4531], ["O", "4e", 0.2231, 0.676, 0.6187], ["O", "4e", 0.2334, 0.1234, 0.0669], ["O", "4e", 0.24, 0.5928, 0.8436], ["O", "4e", 0.2977, 0.5926, 0.3835], ["O", "4e", 0.2994, 0.5802, 0.2312], ["O", "4e", 0.3427, 0.1886, 0.8182], ["O", "4e", 0.4084, 0.0543, 0.1916], ["O", "4e", 0.4254, 0.661, 0.9662]], "relaxed_in": "r²SCAN", "starting_structure": "a measured one from the Crystallography Open Database"}, "values": {"sites": {"Ca1": {"Vzz_1e21_V_per_m2": 3.07, "asymmetry": 0.33, "isotope": "43Ca", "quadrupole_coupling_size_MHz": 3.02, "highest_NQR_line_MHz": 0.641}, "Ca2": {"Vzz_1e21_V_per_m2": 2.44, "asymmetry": 0.4, "isotope": "43Ca", "quadrupole_coupling_size_MHz": 2.41, "highest_NQR_line_MHz": 0.508}, "P1": {"Vzz_1e21_V_per_m2": -7.43, "asymmetry": 0.7}, "P2": {"Vzz_1e21_V_per_m2": -7.2, "asymmetry": 0.51}, "P3": {"Vzz_1e21_V_per_m2": -6.08, "asymmetry": 0.62}, "P4": {"Vzz_1e21_V_per_m2": -7.67, "asymmetry": 0.71}, "O1": {"Vzz_1e21_V_per_m2": 7.83, "asymmetry": 0.13, "Vzz_axis": "towards a neighbouring P", "isotope": "17O", "quadrupole_coupling_size_MHz": 4.85, "highest_NQR_line_MHz": 1.45}, "O2": {"Vzz_1e21_V_per_m2": 14.2, "asymmetry": 0.23, "Vzz_axis": "at 19° to its shortest bond (to P)", "isotope": "17O", "quadrupole_coupling_size_MHz": 8.79, "highest_NQR_line_MHz": 2.61}, "O3": {"Vzz_1e21_V_per_m2": 8.22, "asymmetry": 0.21, "Vzz_axis": "towards a neighbouring P", "isotope": "17O", "quadrupole_coupling_size_MHz": 5.09, "highest_NQR_line_MHz": 1.51}, "O4": {"Vzz_1e21_V_per_m2": 8.42, "asymmetry": 0.24, "Vzz_axis": "towards a neighbouring P", "isotope": "17O", "quadrupole_coupling_size_MHz": 5.21, "highest_NQR_line_MHz": 1.55}, "O5": {"Vzz_1e21_V_per_m2": 8.17, "asymmetry": 0.36, "Vzz_axis": "towards a neighbouring P", "isotope": "17O", "quadrupole_coupling_size_MHz": 5.06, "highest_NQR_line_MHz": 1.48}, "O6": {"Vzz_1e21_V_per_m2": 13.9, "asymmetry": 0.32, "Vzz_axis": "at 22° to its shortest bond (to P)", "isotope": "17O", "quadrupole_coupling_size_MHz": 8.63, "highest_NQR_line_MHz": 2.54}, "O7": {"Vzz_1e21_V_per_m2": 7.89, "asymmetry": 0.28, "Vzz_axis": "towards a neighbouring P", "isotope": "17O", "quadrupole_coupling_size_MHz": 4.88, "highest_NQR_line_MHz": 1.44}, "O8": {"Vzz_1e21_V_per_m2": 13.8, "asymmetry": 0.39, "Vzz_axis": "at 22° to its shortest bond (to P)", "isotope": "17O", "quadrupole_coupling_size_MHz": 8.55, "highest_NQR_line_MHz": 2.49}, "O9": {"Vzz_1e21_V_per_m2": 8.4, "asymmetry": 0.31, "Vzz_axis": "towards a neighbouring P", "isotope": "17O", "quadrupole_coupling_size_MHz": 5.2, "highest_NQR_line_MHz": 1.53}, "O10": {"Vzz_1e21_V_per_m2": 8.43, "asymmetry": 0.43, "Vzz_axis": "towards a neighbouring P", "isotope": "17O", "quadrupole_coupling_size_MHz": 5.22, "highest_NQR_line_MHz": 1.51}, "O11": {"Vzz_1e21_V_per_m2": 13.8, "asymmetry": 0.25, "Vzz_axis": "at 20° to its shortest bond (to P)", "isotope": "17O", "quadrupole_coupling_size_MHz": 8.53, "highest_NQR_line_MHz": 2.53}, "O12": {"Vzz_1e21_V_per_m2": 8.15, "asymmetry": 0.17, "Vzz_axis": "towards a neighbouring P", "isotope": "17O", "quadrupole_coupling_size_MHz": 5.04, "highest_NQR_line_MHz": 1.51}}}, "ground_state": {"method": "r²SCAN", "program": "dft", "energy_above_hull_meV_per_atom": 0, "magnetic_order": "none"}, "notes_on_the_results": {"notes": ["By Löwdin's projections, O2's p orbital along the axis of Vzz holds 1.48 electrons, and the two across it 1.82 each on average; O6's p orbital along the axis of Vzz holds 1.47 electrons, and the two across it 1.81 each on average; O8's p orbital along the axis of Vzz holds 1.48 electrons, and the two across it 1.81 each on average. These counts move charge from anions to cations, so they compare only between sites with like neighbours, and to about 0.03 electron. In our tests such counts followed large changes of a gradient, but not always those of about 10%."]}, "run_times": {"this_property": ["r²SCAN single point with electric field gradients (72 atoms, 48 k-points): 39 s on 16 vCPUs (AMD EPYC).", "r²SCAN single point (72 atoms, 48 k-points): 72 s on 16 vCPUs (AMD EPYC).", "Together these used 30 vCPU-minutes."]}}